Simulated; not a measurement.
{"formula": "Zr3Br4Cl2", "space_group": "P3m1", "property": "relaxed structure and formation energy", "method": {"name": "r²SCAN+rVV10", "program": "dft", "known_error": "On layered crystals in our tests, it missed measured formation enthalpies by 0.08 eV per atom and volumes by 1.9% on average. Its competing phases and elements may have used any of our builds. Put on one zero, their energies agreed within 0.13 meV per atom in nine of ten, but about one magnetic run in fifty ended in another state."}, "notes": ["The hull is built from a list of measured and predicted phases of these elements, in the same method. Most of those were relaxed by a learned potential and then loosely by DFT, which in a few left the potential's cell as it was.", "In our tests the cohesive energies of 22 transition metals missed by 0.4 eV per atom on average, and a compound carries its elements' errors in proportion.", "A label such as Zr1 counts that element's sites, in the structure's order.", "The formation energy is relative to ω-Zr (lower in r²SCAN+rVV10 than its usual form), solid Br₂ and Cl₂ molecules.", "Our list of phases has no other structure of this formula, so none was compared."], "caution": "Some of these results are doubtful; see the notes after them.", "values": {"formation_energy_eV_per_atom": -1.675, "energy_above_hull_meV_per_atom": 15, "cohesive_energy_eV_per_atom": 4.62, "band_gap_eV": 0.72, "gap_is_direct": false, "least_direct_gap_eV": 1.38, "density_g_per_cm3": 5.04, "volume_Å3_per_atom": 24.31, "magnetic_order": "none", "dimensions_of_bonding": 2, "is_polar": true, "nearest_neighbours_Å": {"Zr–Cl": 2.62, "Zr–Br": 2.73}, "neighbours": {"Zr1 and Zr3": "6 Br at 2.73 Å and 6 Zr at 3.49 Å [ZrBr₆ trigonal prism]", "Zr2": "6 Cl at 2.62 Å and 6 Zr at 3.49 Å [ZrCl₆ trigonal prism]", "Br1, Br2, Br3 and Br4": "3 Zr at 2.73 Å", "Cl1 and Cl2": "3 Zr at 2.62 Å"}, "lowest_mixture_of_other_formulas": [{"formula": "ZrBr2", "space_group": "R3m", "share_of_atoms": 0.667, "formation_energy_eV_per_atom": -1.515, "structure_is_from": "our own calculations"}, {"formula": "ZrCl2", "space_group": "R3m", "share_of_atoms": 0.333, "formation_energy_eV_per_atom": -2.04, "structure_is_from": "the Materials Project"}], "energy_above_that_mixture_meV_per_atom": 15}, "structure": {"cell": {"a": 3.487, "c": 20.779}, "sites": [["Zr", "1a", 0, 0, 0], ["Zr", "1a", 0, 0, 0.3449], ["Zr", "1b", "1/3", "2/3", 0.6658], ["Br", "1a", 0, 0, 0.5768], ["Br", "1a", 0, 0, 0.7548], ["Br", "1b", "1/3", "2/3", 0.089], ["Br", "1b", "1/3", "2/3", 0.911], ["Cl", "1b", "1/3", "2/3", 0.2643], ["Cl", "1b", "1/3", "2/3", 0.4255]], "relaxed_in": "r²SCAN+rVV10", "before_relaxation": {"source": "a calculated one from the Alexandria database", "space_group": "P3m1", "cell": {"a": 3.52, "c": 23.058}, "sites": [["Zr", "1a", 0, 0, 0], ["Zr", "1a", 0, 0, 0.3404], ["Zr", "1b", "1/3", "2/3", 0.6638], ["Br", "1a", 0, 0, 0.5833], ["Br", "1a", 0, 0, 0.7444], ["Br", "1b", "1/3", "2/3", 0.0806], ["Br", "1b", "1/3", "2/3", 0.9194], ["Cl", "1b", "1/3", "2/3", 0.2675], ["Cl", "1b", "1/3", "2/3", 0.4132]]}}, "notes_on_the_results": {"notes": ["DFT reaches this structure both by itself and after a learned potential has taken the relaxation's first steps. No distortion of lower symmetry was looked for, except any that an order of spins or orbitals brings, so the crystal may be unstable against one.", "Through their 6 Br, Zr1 and Zr3 each share edges with 6 Zr. Through its 6 Cl, Zr2 shares edges with 6 Zr.", "The strongest bonds, judged by their lengths, form layers, and the shortest contact between those is Br–Cl at 3.64 Å.", "No lower state came from starting with parallel or opposed spins.", "The band gap is indirect, from H to a point near k = (0.13, 0.13, 0). The least direct gap lies at A. Here k is in the reciprocal axes of the conventional cell.", "At its size, the gap in r²SCAN+rVV10 is typically 20 to 40% too narrow, by our tests, and can be under half the real one."]}, "run_times": {"relaxation_and_ground_state": ["The learned potential PET-MAD, first guess at the structure, which DFT may not use (9 atoms): 17 s on 4 vCPUs (AMD EPYC).", "r²SCAN+rVV10 single point, 6 runs (9 atoms): from 8 s to 23 s (both of those: 216 k-points) on 4 vCPUs, summing to 84 s.", "r²SCAN+rVV10 single point (18 atoms, 48 k-points, spin-polarised, light settings): 5 s on 16 vCPUs (AMD EPYC).", "r²SCAN+rVV10 relaxation, 2 runs (9 atoms): 5 s (225 k-points, 2 steps) and 11 s (144 k-points, 6 steps) on 16 vCPUs.", "r²SCAN+rVV10 relaxation, 2 runs (9 atoms): 13 s (36 k-points, 5 steps) and 24 s (98 k-points, 4 steps) on 4 vCPUs (Intel Xeon).", "r²SCAN+rVV10 single point with band energies (9 atoms, 144 k-points, bands at 79 k-points): 18 s on 16 vCPUs (Intel Xeon).", "r²SCAN+rVV10 single point with band energies (9 atoms, 144 k-points, bands at 34 k-points): 23 s on 4 vCPUs (Intel Xeon).", "Together these used 21 vCPU-minutes."]}}